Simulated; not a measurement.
{"formula": "CaPdScO4", "space_group": "C2/c", "property": "altermagnetism and spin splitting", "method": {"name": "r²SCAN", "program": "dft", "known_error": "Its classing of a given order agreed with a second analysis for all 137 antiferromagnets in our tests, and r²SCAN overstated the largest splitting by 40% in the one metal that we set against photoemission (Yang et al., arXiv:2405.12575)."}, "notes": ["The remaining notes are on the crystal's structure and ground state.", "r²SCAN can choose the wrong magnetic order, or give one to a crystal that really has none."], "caution": "Some of these results are doubtful; see the notes after them.", "values": {"is_altermagnet": true, "largest_spin_moment_within_a_sphere_μB": 0.44, "wave_type": "d", "mean_splitting_in_the_top_1_eV_of_filled_states_eV": 0.043, "mean_splitting_in_the_bottom_1_eV_of_empty_states_eV": 0.05, "largest_splitting_in_those_filled_states_eV": 0.169, "is_clearly_below_other_sorts_of_order": false, "best_other_order_less_best_altermagnet_meV_per_magnetic_atom": -3.3}, "structure": {"cell": {"a": 9.493, "b": 7.536, "c": 6.576, "beta": 131.33}, "sites": [["Ca", "4e", 0, 0.4241, 0.25], ["Pd", "4c", 0.25, 0.25, 0], ["Sc", "4a", 0, 0, 0], ["O", "8f", 0.0181, 0.278, 0.9652], ["O", "8f", 0.1891, 0.0131, 0.4316]], "relaxed_in": "r²SCAN", "starting_structure": "a calculated one from the Alexandria database"}, "ground_state": {"method": "r²SCAN", "program": "dft", "energy_above_hull_meV_per_atom": 91, "magnetic_order": "antiferromagnetic"}, "notes_on_the_results": {"notes": ["These values belong to the calculated collinear order, which may well not be the real one, and another order would have others. With no atom moved, an order that alternates from cell to cell lies 3.3 meV per Pd lower than the order that the search found.", "In the calculated order, spins are opposed in all of the Pd–Pd pairs at 3.57 Å and in all at 5.00 Å. The real crystal's pattern can be another.", "It is an altermagnet, of d-wave type. No translation or inversion takes one spin's atoms to the other's, but a twofold rotation does. So the two spins' bands are split, with a sign that changes across two surfaces through Γ. Of the orders that were searched, the best that isn't an altermagnet lies within 1 meV per Pd of it, which is too close to rank. That compares the best order of each sort on the structure and k-points of the search's rougher runs, and so leaves out what each gains by relaxing. An order that alternates from cell to cell is no altermagnet. For each of the 5 distinct ways to double the cell, the one that is most like this order was also run, with no atom moved from this order's own relaxed structure. The lowest of those, which alternates across the (010) planes, lies 3.3 meV per Pd lower. The energy that is given for the best other order counts the lowest of the doubled cells too.", "The splittings leave out spin–orbit coupling, and are between each band and the same band of the other spin at its k-point. A mean splitting is over a mesh of 1,009 k-points that is skewed to keep off the planes where symmetry allows no splitting. The largest splitting found in the top 1 eV of the filled states is 0.17 eV, between −0.22 and −0.05 eV from the valence top, at a point near k = (0.36, 0.35, −0.51). Bands are paired in order of energy, which understates a splitting where they cross. Here k is in the reciprocal axes of the conventional cell.", "Its class and wave type belong to the distorted crystal, and can be others in space group Imma, with which the relaxation began.", "The remaining notes are on the crystal's structure and ground state.", "The crystal's relaxation began in space group Imma with 14 atoms in the primitive cell, and didn't keep that symmetry.", "Without a U, the gap in r²SCAN of a compound with moments on an open d shell can be several times too narrow."]}, "run_times": {"this_property": ["r²SCAN single point with band energies (14 atoms, 6×6×6 k-mesh, bands at 504 k-points, spin-polarised): 97 s on 16 vCPUs (Intel Xeon).", "r²SCAN single point, 6 runs (spin-polarised): from 22 s (14 atoms, 128 k-points) to 49 s (28 atoms, 64 k-points) on 16 vCPUs (Intel Xeon), summing to 3.8 min.", "Together these used 86 vCPU-minutes."]}}